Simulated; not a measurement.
{"formula": "RbOsCl6", "space_group": "R-3m", "property": "band gap", "method": {"name": "HSE06, without phonons or spin–orbit coupling", "program": "dft", "known_error": "In our one test on a magnet of a 4d or 5d metal HSE06's gap was about 2 eV wider than the measured one, and in 44 magnetic insulators of 3d metals it missed by 0.7 eV on average."}, "notes": ["Whether the gap is direct is judged in the zone of the magnetic cell, which is twice as large as the crystal's primitive cell and folds its bands.", "Spin–orbit coupling, which is left out, may change this gap.", "The remaining notes are on the crystal's structure and ground state.", "The magnetic orders were compared without spin–orbit coupling, which is strong on Os, and can change which is lowest.", "r²SCAN+rVV10 can choose the wrong magnetic order, or give one to a crystal that really has none."], "caution": "The crystal's structure or ground state is in some doubt; see the notes after the results.", "structure": {"cell": {"a": 9.405, "c": 8.381}, "sites": [["Rb", "3a", 0, 0, 0], ["Os", "3b", 0, 0, 0.5], ["Cl", "18h", 0.1152, 0.8848, 0.6598]], "relaxed_in": "r²SCAN+rVV10", "starting_structure": "a calculated one, made by putting other elements into a structure from the Materials Project or the Crystallography Open Database and relaxing it with the learned potential PET-OMat"}, "values": {"band_gap_eV": 2.19, "gap_type": "indirect", "least_direct_gap_eV": 2.24, "band_gap_with_spin_orbit_eV": null}, "ground_state": {"method": "r²SCAN+rVV10", "program": "dft", "energy_above_hull_meV_per_atom": 24, "band_gap_eV": 1.29, "band_gap_with_spin_orbit_eV": 1.11, "magnetic_order": "antiferromagnetic"}, "notes_on_the_results": {"notes": ["HSE06 with spin–orbit coupling isn't set up here for magnets. The change that the coupling makes in r²SCAN+rVV10 would leave a gap of 2.01 eV, but what it does to this partly filled shell there needn't hold in HSE06.", "The remaining notes are on the crystal's structure and ground state.", "The crystal lies 24 meV per atom above another structure of this formula, one built by analogy with a form of CsOsCl₆, in space group C2/c."]}, "run_times": {"this_property": ["HSE06 single point with band energies (16 atoms, 3×3×3 k-mesh, bands at 5 k-points, spin-polarised): 1.8 min on 16 vCPUs (Intel Xeon)."]}}